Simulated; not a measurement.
{"material": "amorphous Co₇₀Ga₂₀B₁₀", "nominal_atomic_percent": {"B": 10.0, "Co": 70.0, "Ga": 20.0}, "how_its_cells_were_made": "The learned potential PET-OMat-S 1.0 cooled 4 melts of about 100 atoms (starting temperature 2600 to 2700 K) at 71 to 75 K/ps, with its pressure corrected to DFT's, to 45% of their starting temperature, and then to 300 K in a few ps. VASP, in r²SCAN at one k-point, with collinear spin from a ferromagnetic start, then relaxed each glass's atoms and volume at 0 K. So fast a quench leaves more disorder than a real glass has, and the composition may really crystallise or unmix.", "cell": "Number 3 of 4. One cell's values scatter about the glass's.", "atoms_in_the_cell": {"B": 10, "Co": 70, "Ga": 20}, "structure": {"method": "A learned potential's quench, relaxed in r²SCAN by VASP.", "cubic_cell_side_angstrom": 10.343, "positions_angstrom": {"B": [[8.77, 3.94, 6.93], [4.87, 1.18, 7.55], [10.19, 9.03, 5.1], [0.73, 8.58, 1.07], [3.71, 3.34, 5.58], [2.52, 0.56, 4.99], [7.49, 2.89, 6.23], [6.27, 4.32, 8.62], [8.97, 6.0, 4.9], [8.87, 3.73, 10.05]], "Co": [[6.89, 4.57, 0.15], [10.17, 9.61, 9.64], [8.53, 9.85, 3.28], [0.62, 6.39, 1.62], [6.51, 6.37, 8.66], [6.8, 1.09, 6.67], [0.4, 4.6, 9.94], [1.68, 2.3, 6.08], [9.86, 1.96, 10.22], [3.51, 6.01, 2.15], [6.96, 6.95, 0.65], [2.6, 2.25, 3.84], [5.81, 5.88, 2.34], [0.04, 8.3, 3.18], [6.75, 5.75, 4.48], [10.2, 10.3, 1.61], [5.47, 3.06, 7.18], [6.08, 7.18, 6.15], [6.89, 4.83, 6.76], [0.08, 4.65, 6.09], [5.14, 9.57, 7.63], [1.9, 9.01, 4.97], [2.22, 4.73, 4.97], [0.26, 7.07, 5.39], [0.02, 3.15, 8.17], [8.4, 6.61, 6.75], [3.78, 0.76, 9.29], [6.84, 1.09, 2.46], [9.04, 1.79, 2.32], [6.24, 8.75, 9.64], [6.02, 3.28, 4.91], [4.31, 4.8, 8.75], [2.33, 2.91, 9.89], [2.56, 6.72, 8.72], [3.84, 8.81, 9.56], [8.03, 1.74, 4.41], [8.43, 4.09, 4.85], [8.72, 10.25, 5.7], [9.06, 8.25, 1.03], [5.22, 2.68, 9.61], [6.44, 0.75, 8.99], [3.47, 1.7, 1.19], [4.68, 6.63, 0.01], [8.49, 7.65, 9.07], [4.58, 7.31, 7.87], [8.99, 5.91, 0.39], [8.61, 5.1, 8.57], [4.35, 1.47, 5.58], [7.72, 2.86, 8.41], [2.5, 7.72, 0.72], [4.33, 6.65, 4.37], [1.76, 8.87, 8.22], [10.34, 5.4, 3.61], [0.29, 0.59, 4.14], [4.3, 4.37, 3.8], [4.18, 10.22, 3.54], [9.79, 8.63, 7.26], [6.2, 8.01, 3.72], [0.44, 7.35, 9.82], [9.57, 4.03, 1.76], [7.43, 2.33, 0.52], [8.13, 0.11, 0.24], [2.98, 0.1, 7.0], [4.49, 5.18, 6.28], [2.02, 10.14, 0.29], [9.47, 2.15, 6.22], [0.64, 0.16, 6.49], [3.36, 2.54, 7.73], [8.3, 8.0, 4.89], [5.41, 0.56, 0.73]], "Ga": [[1.35, 1.1, 8.61], [1.99, 6.98, 3.64], [7.34, 8.93, 7.25], [1.94, 4.26, 2.54], [4.66, 3.99, 1.17], [4.36, 8.28, 2.12], [8.92, 0.68, 8.15], [7.18, 3.74, 2.71], [6.81, 9.12, 1.71], [2.08, 4.47, 7.56], [6.39, 10.26, 4.64], [2.07, 9.88, 2.69], [4.31, 8.87, 5.5], [4.85, 2.07, 3.13], [8.32, 6.66, 2.75], [2.57, 6.99, 6.28], [2.54, 5.27, 0.16], [0.18, 3.03, 4.16], [0.28, 6.36, 7.75], [1.14, 1.97, 1.67]]}}, "density": {"method": "The volume that VASP's r²SCAN gave after the learned potential's quench.", "known_error": "Against 31 measured amorphous metals it was 3% high on average, and its root-mean-square error in a change was 9%.", "g_per_cm3": 8.45}}